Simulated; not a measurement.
{"title": "SiH₂(g) → SiH₂*, at the two atoms of one dimer (bare Ge and bare Ge) on otherwise Cl-covered Si(001)-2×1", "sort": "addition to dangling bonds", "process": "epitaxy on Si from the vapour, or its doping, pretreatment or contamination", "equation": "SiH₂(g) → SiH₂*", "surface": "Cl-covered Si(001)-2×1: rows of dimers, eight to a cell. Each dangling bond bears Cl, except at the reacting site. The site is the two atoms of one dimer (Ge and Ge), which are bare. What it costs to uncover a site isn't counted. In the equation, * marks a group on the surface.", "molecules": ["silylene"], "series": [{"series": "addition to dangling bonds, as the cover of the other sites changes (reaction: SiH₂(g) → SiH₂*; crystal: Si; face: (001)-2×1; at the two atoms of one dimer (bare Ge and bare Ge))", "what_changes": "the cover of the other sites", "here": "Cl"}, {"series": "addition to dangling bonds, as the site's atoms change (reaction: SiH₂(g) → SiH₂*; crystal: Si; face: (001)-2×1; cover of the other sites: Cl; site: the two atoms of one dimer)", "what_changes": "the site's atoms", "here": "at the two atoms of one dimer (bare Ge and bare Ge)"}, {"series": "addition to dangling bonds, as the reaction changes (crystal: Si; face: (001)-2×1; cover of the other sites: Cl; at the two atoms of one dimer (bare Ge and bare Ge))", "what_changes": "the reaction", "here": "SiH₂(g) → SiH₂*"}], "method": {"slab": "The slab has 7 atomic layers, and was built at the bulk's r²SCAN+rVV10 lattice constants. Its lowest two layers are held, as is the underside's ending of H. The top's reconstruction and cover were chosen, and weren't tested against others. For this record DFT relaxed all but the 64 held atoms of the slab's 158 (Ge₂Si₁₁₀H₃₂Cl₁₄), in a periodic cell of 15.37 by 15.37 Å at 90° (2.36 nm²) that is 27.5 Å high.", "dft": "Plane-wave PAW DFT in our DFT code, with a cutoff of 510 eV (around which the plane waves fade out), the single k-point (0.25, 0.25), Gaussian smearing of 0.02 eV and a dipole correction. Each gas is one molecule in a box, at the same cutoff. Structures were converged on r²SCAN+rVV10's own forces, to 0.03 eV/Å unless a doubt says otherwise, by our optimiser, in which a learned potential only chooses the next point. Each energy is then a single point with a search for lower electronic states, magnetic ones included. The values in HSE06-D3(BJ), rev-vdW-DF2, RPBE and ωB97M-V are such single points on r²SCAN+rVV10's structures, and not those methods' own minima or saddles. RPBE has no dispersion term, so can put a state that dispersion binds, as it does a large adsorbed molecule, far too high.", "search": "Paths were searched with the potential PET-MAD (PET-MAD-S 1.6, learned from r²SCAN without spin), with D3(BJ) added. From 1 choice of reacting atoms it relaxed 97 poses with the bonds half made, tried to climb from 3 of them to saddles, and drove the bonds from 10 other starts, and found 11 paths, repeats included. One of the lowest paths was then tried in DFT. A lower path, or another reaction altogether, may exist. Any barrier between the gas and the path's start wasn't searched for in DFT.", "clusters": "A value “on a cluster” is the slab's in ωB97M-V, plus the named method's less ωB97M-V's on H14Ge2Si8, which is cut from each structure around the reacting atoms, with H on its 12 cut bonds. A gas is its own cluster. Those runs are our DFT code's, all-electron and scalar-relativistic, with the functionals in x2c-TZVPPall with added diffuse functions, and with no counterpoise correction. CCSD(T) is on restricted Hartree–Fock orbitals, with a frozen core and frozen natural orbitals, in x2c-TZVPPall, and MP2 adds the step to x2c-QZVPPall with diffuse functions, without extrapolating. Whatever the cluster leaves out, such as most of a molecule's binding by dispersion, stays the hybrid's. As a test of the cut, the change from r²SCAN+rVV10 to ωB97M-V in the reaction energy differs by 0.05 eV between cluster and slab, or 1% of that value.", "zero_point_terms": "They are harmonic, from the vibrations of 9 atoms at and around the reacting bonds, with all the others held. Each is for r²SCAN+rVV10's own states, and needn't suit a method whose value is between others."}, "known_errors": ["This sort of step missed our check against measurements. Against the measured activation energy of acetylene's sticking on Si(001), with zero-point terms added and the lowest of our mechanisms, r²SCAN+rVV10 was 0.50 eV too low (311% of its size). On the same structures the error was 0.48 eV (302%) in HSE06-D3(BJ), 0.41 eV (255%) in rev-vdW-DF2, 0.01 eV (6%) in RPBE. An apparent activation energy of sticking is only a rough measure of the saddle's energy from the gas.", "In 94 random steps of this kind, a second search with two to four times the tries found a path more than 0.1 eV lower, or one with no barrier, in 6, where barriers averaged 1.0 eV. Six slower ones hadn't ended, and neither search can find a mechanism that wasn't among its routes.", "On our structures, mostly of non-metals, VASP's single points repeated 133 of r²SCAN+rVV10's barriers to 0.008 eV on average (1% of their mean size), and 159 reaction energies to 0.012 eV (1%). A finer k-mesh moved such values by under 0.01 eV on average (under 1%), and by 0.17 eV at most.", "Energies are electronic ones, extrapolated to no smearing, with no zero-point, thermal or entropy terms and no spin–orbit coupling. They hold for this slab and coverage, and the slab's size wasn't varied for this case."], "doubts": ["Some of these results are doubtful; see the notes after them."], "reacting_bonds": {"site_and_mechanism": "the Si atom bridges the two sites", "bonds_to_form": ["Si159–Ge11", "Si159–Ge12"]}, "outcome": "No barrier was found along this path. DFT followed it downhill to the reacted state. It starts 0.36 eV below the reactants apart, with the gas's nearest atom 3.5 Å from one of the surface's.", "values": [{"quantity": "barrier from the path's start to its end", "definition": "No saddle was found, in r²SCAN+rVV10. The other methods didn't test that.", "eV": {"r²SCAN+rVV10": 0.0}}, {"quantity": "reaction energy", "definition": "The energy of the path's end less that of the reactants apart. It's negative where the step releases energy. The product is the minimum in which this path ends, and may not be the lowest.", "eV": {"r²SCAN+rVV10": -3.56, "CCSD(T) on a cluster": -3.38, "HSE06-D3(BJ)": -3.51, "rev-vdW-DF2": -3.06, "RPBE": -2.6, "ωB97M-V": -3.21}, "agreement": "The slab's 4 methods with dispersion agree on the sign, and span 0.50 eV, or 14% of r²SCAN+rVV10's value. RPBE, without dispersion, has the same sign as r²SCAN+rVV10.", "zero_point_term_to_add_eV": {"r²SCAN+rVV10": 0.16}}], "states": {"about": "All of these are r²SCAN+rVV10's, unless a key names another method. An atom's number is its place in the cell, and a bonded neighbour is any atom within about 1.3 times the sum of the covalent radii, which at a saddle can be a mere contact. Energies count from the surface before the step, with any arriving gas far away. Stiff vibrations are the harmonic ones above 1300 cm⁻¹, of the atoms around the reacting bonds alone. Bader's charges are left out where their basins were doubtful, and on a slab with covalent bonds between like atoms, where their signs can mislead. Löwdin's are on another scale, and are too positive by the electrons that their orbitals miss, as their mean shows. A slab's gap and edges are those of the whole thin slab at its k-points, surface states and underside included, so they aren't the material's own. Those points omit Γ, so they can overstate even the slab's gap, and serve only to compare states. Where a molecule has no bound empty level, its LUMO is a state of its box. The dipole is the whole cell's, and is positive where its positive end is on top.", "in_order": [{"state": "the surface before the step", "is": "a minimum", "bonded_neighbours_Å": {"Ge11": "Si27 2.48, Si23 2.48, Ge12 2.48", "Ge12": "Si28 2.38, Si24 2.39, Ge11 2.48"}, "loewdin_charges_e": {"Ge11": -0.08, "Ge12": 0.21, "mean of all atoms": 0.04}, "gap_eV": {"r²SCAN+rVV10": 1.22, "HSE06-D3(BJ)": 1.66}, "band_edges_from_the_vacuum_eV": {"r²SCAN+rVV10": {"highest_filled": -6.21, "lowest_empty": -4.99}, "HSE06-D3(BJ)": {"highest_filled": -6.49, "lowest_empty": -4.83}}, "dipole_e_Å": -1.11}, {"state": "the arriving gas", "is": "a molecule of SiH₂", "stiff_vibrations_per_cm": [2040, 2044], "bonded_neighbours_Å": {"Si159": "H161 1.52, H160 1.52"}, "loewdin_charges_e": {"Si159": 0.29, "mean of all atoms": 0.05}, "homo_lumo_gap_eV": {"r²SCAN+rVV10": 2.58, "HSE06-D3(BJ)": 3.01}}, {"state": "the path's start", "is": "no minimum, but the point from which DFT's free relaxation began, as the potential's search placed it", "energy_eV": -0.36, "lengths_Å": {"Si159–Ge11": 4.01, "Si159–Ge12": 4.09}}, {"state": "the path's end", "is": "a minimum", "energy_eV": -3.56, "lengths_Å": {"Si159–Ge11": 2.34, "Si159–Ge12": 2.34}, "stiff_vibrations_per_cm": [2221, 2258], "bonded_neighbours_Å": {"Ge11": "Si159 2.34, Si23 2.37, Si27 2.37, Ge12 2.78", "Ge12": "Si159 2.34, Si24 2.37, Si28 2.37, Ge11 2.78", "Si159": "H161 1.48, H160 1.48, Ge11 2.34, Ge12 2.34"}, "loewdin_charges_e": {"Ge11": -0.11, "Ge12": -0.11, "Si159": 0.46, "mean of all atoms": 0.04}, "gap_eV": {"r²SCAN+rVV10": 1.48, "HSE06-D3(BJ)": 1.81}, "dipole_e_Å": -0.91}]}, "structures": {"about": "Positions in Å of the reacting groups and the atoms that hold them, with the vacuum along +z. The slab is periodic in its plane, so two bonded atoms may be printed a cell apart. The minima and saddles are r²SCAN+rVV10's.", "the path's start": "Ge11 8.12 7.70 15.49; Ge12 10.52 7.70 14.78; Si23 7.79 5.85 13.86; Si24 11.45 5.73 13.78; Si27 7.79 9.54 13.85; Si28 11.46 9.65 13.78; Si159 10.28 8.07 18.85; H160 9.23 7.38 19.68; H161 9.77 9.47 19.15", "the path's end": "Ge11 8.22 7.69 15.05; Ge12 11.00 7.69 15.05; Si23 7.80 5.74 13.77; Si24 11.42 5.74 13.77; Si27 7.80 9.64 13.77; Si28 11.42 9.64 13.77; Si159 9.61 7.69 16.93; H160 9.61 6.44 17.73; H161 9.61 8.94 17.73"}, "notes_on_the_results": {"doubts": ["The single point of the arriving gas has a force of 0.24 eV/Å, where the run that made its structure had 0.01."]}, "run_times": ["relaxations with the learned potential PET-MAD and D3(BJ) (158 atoms): 41 s on 8 vCPUs (Intel Xeon).", "search for the step's paths with the learned potential PET-MAD and D3(BJ) (161 atoms): 530 s on 16 vCPUs (AMD EPYC).", "r²SCAN+rVV10 relaxation in our DFT code, with the learned potential PET-MAD choosing the steps (158 atoms): 252 s on 16 vCPUs (Intel Xeon).", "r²SCAN+rVV10 single point in our DFT code, with a search for lower electronic states, 3 runs (158 to 161 atoms): 111 to 2,367 s each on 16 vCPUs (AMD EPYC, Intel Xeon).", "r²SCAN+rVV10 relaxation of a molecule in our DFT code, with the learned potential PET-MAD choosing the steps (3 atoms): 16 s on 8 vCPUs (AMD EPYC).", "r²SCAN+rVV10 single point of a molecule in our DFT code, with a search for lower electronic states (3 atoms): 55 s on 8 vCPUs (AMD EPYC).", "r²SCAN+rVV10 search for saddles and their ends in our DFT code, with the learned potential PET-MAD choosing the steps (161 atoms): 824 s on 16 vCPUs (Intel Xeon).", "rev-vdW-DF2 single point of a molecule in our DFT code, with a search for lower electronic states (3 atoms): 14 s on 8 vCPUs (AMD EPYC).", "RPBE single point of a molecule in our DFT code, with a search for lower electronic states (3 atoms): 8 s on 8 vCPUs (AMD EPYC).", "HSE06-D3(BJ) single point of a molecule in our DFT code, with a search for lower electronic states (3 atoms): 20 s on 8 vCPUs (AMD EPYC).", "ωB97M-V single point of a molecule in our DFT code, with a search for lower electronic states (3 atoms): 45 s on 8 vCPUs (AMD EPYC).", "rev-vdW-DF2 single point in our DFT code, with a search for lower electronic states, 2 runs (158 to 161 atoms): 106 to 224 s each on 16 vCPUs (Intel Xeon).", "RPBE single point in our DFT code, with a search for lower electronic states, 2 runs (158 to 161 atoms): 137 to 229 s each on 16 vCPUs (Intel Xeon).", "HSE06-D3(BJ) single point in our DFT code, with a search for lower electronic states (158 atoms): 552 s on 16 vCPUs (AMD EPYC).", "ωB97M-V single point in our DFT code, with a search for lower electronic states, 2 runs (158 to 161 atoms): 82 to 88 s each on one H100.", "HSE06-D3(BJ) single point in our DFT code, with a search for lower electronic states (161 atoms): 23 s on one H100.", "r²SCAN+rVV10 force constants by finite differences in our DFT code, 2 runs (158 to 161 atoms): 674 to 1,034 s each on 16 vCPUs (AMD EPYC, Intel Xeon).", "r²SCAN+rVV10 force constants by finite differences in our DFT code (3 atoms): 43 s on 8 vCPUs (AMD EPYC).", "single points of a molecule or a capped cluster in HSE06-D3(BJ), ωB97M-V, r²SCAN+rVV10, in a triple-zeta basis, in our DFT code, 3 runs (3 to 24 atoms): 4 to 67 s each on 8 vCPUs (AMD EPYC, Intel Xeon).", "CCSD(T) of a molecule or a capped cluster in a triple-zeta basis, with MP2 in a quadruple-zeta one, in our DFT code, 2 runs (21 to 24 atoms): 263 to 879 s each on 32 vCPUs (Intel Xeon).", "CCSD(T) of a molecule or a capped cluster in a triple-zeta basis, with MP2 in a quadruple-zeta one, in our DFT code (3 atoms): 5 s on 8 vCPUs (AMD EPYC)."]}